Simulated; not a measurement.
{"material": "Nb₅Sb₄ on c-BN(001)", "family": "contacts to nitride semiconductors", "design": {"semiconductor": "c-BN", "face": "(001)", "contact": "Nb5Sb4"}, "name": "Nb₅Sb₄ on c-BN(001)", "semiconductor": "c-BN", "semiconductor_face": "(001)", "contact": "Nb5Sb4", "contact_structure": "relaxed from COD 1538078", "contact_space_group": "I4/m", "spin": "none, so any magnetic order is left out", "terminating_element": null, "segregated_element": null, "method": "Periodic cells of alternating semiconductor and contact, each with two interfaces and its own orientation of the contact, which takes the strain. The learned potential PET-MAD chose each cell's endings and arrangement. Our DFT code then relaxed all but the semiconductor's middle in r²SCAN (PAW, 480 eV). A barrier joins r²SCAN's Fermi level to the bulk's HSE06 band edges through the electrostatic potential in that middle, with spin–orbit coupling in the valence edge. It and the interface energy are means of the cell's two interfaces. The interface energy is against the bulk semiconductor and the strained contact, whose strain energy is the learned potential's, at the chemical potentials given, which are in the middle of any range that is left free, and against the pure element for any added atoms. That with no reservoir has each cell at the potentials that favour it least, of those that the two crystals allow. A relaxation has settled once its forces are under 0.12 eV/Å and the next step promises under 0.03 eV, or once they are under 0.35 eV/Å and two steps have gained under 0.03 eV.", "check_against_measurements": {"summary": "This method failed its comparison with measurements on such contacts. Against published electron barriers of 13 contacts on GaN and AlN, it was 1.16 eV off (root mean square), though studies of n-type and p-type layers differ by more than that among themselves. Within one study, the difference between two contacts was 1.00 eV off, which is worse than the 0.42 eV of predicting none. AlGaN₂, BN, most compounds and interface energies are unchecked. That comparison came before the search was made to favour stoichiometric faces, and a rerun of most of its cases was still worse than predicting none. The calculated gaps of GaN and AlN are 3.15 and 5.61 eV, against a measured 3.43 (Liu et al., MRS Proceedings) and 6.02 (Physical Review B 82, 075208, 2010). So these values are this method's, and aren't known to be a real contact's.", "properties": {}}, "notes": ["with one cell, the barrier is that of the arrangement found, and another search could give a different one", "every interface is clean and at 0 K; the search lets the outer 3 to 4 Å of each crystal mix, which for a reactive metal can take up most or all of the contact, as that may be only 11 Å thick", "the search is short and can miss the lowest arrangement, and the barriers have no image lowering or band bending", "the k-mesh is shifted to leave out the zone's centre, so states at a band's very edge aren't sampled; a negative barrier means that the Fermi level lies in the band, and its size is rough", "VASP supplied the band edges' small steps from the k-mesh to the true extrema, and the spin–orbit shift", "in choosing the cells, any more or less N than a stoichiometric face has was priced at whichever end of the semiconductor's range of chemical potentials favours it least"], "electron_barrier_eV": 3.18, "hole_barrier_eV": 2.6, "hse06_band_gap_eV": 5.78, "interface_energy_J_per_m2": 4.45, "interface_energy_with_no_reservoir_J_per_m2": 4.54, "values_are": "means over the cells", "cells_without_a_result": 0, "barrier_standard_error_eV": 0.27, "barrier_standard_error_is": "from the 0.27 eV by which such a contact's cells usually scatter", "chemical_potentials_against_the_elements_eV": {"B": -1.32, "N": -1.32, "Nb": -0.33, "Sb": -0.41}, "cells": [{"contact_face": "(101)", "contact_strains_percent": [-1.6, -7.0], "area_angstrom2": 52.2, "formula": "B73N73Nb23Sb17", "electron_barrier_eV": 3.18, "hole_barrier_eV": 2.6, "interface_energy_J_per_m2": 4.45, "k_mesh": [4, 4, 1], "largest_force_eV_per_angstrom": 0.273, "relaxation_settled": true, "thickest_mixed_layer_angstrom": 0.0, "contact_atoms": 40, "contact_atoms_over_3.6_angstrom_from_the_semiconductors": 25, "structure_from_the_learned_potential": {"lattice_angstrom": [[5.11, 5.11, 0.0], [-5.11, 5.11, 0.0], [-2.167, -1.143, 33.177]], "species": ["Nb", "Nb", "Sb", "Sb", "Sb", "Nb", "Nb", "Sb", "Nb", "Nb", "N", "N", "N", "N", "B", "B", "B", "B", "B", "B", "B", "B", "N", "N", "N", "N", "N", "N", "N", "N", "B", "B", "B", "B", "B", "B", "B", "B", "N", "N", "N", "N", "N", "N", "N", "N", "B", "B", "B", "B", "B", "B", "B", "B", "N", "N", "N", "N", "N", "N", "N", "N", "B", "B", "B", "B", "B", "B", "B", "B", "N", "N", "N", "N", "N", "N", "N", "N", "B", "B", "B", "B", "B", "B", "B", "B", "N", "N", "N", "N", "N", "N", "N", "N", "B", "B", "B", "B", "B", "B", "B", "B", "N", "N", "N", "N", "N", "N", "N", "N", "B", "B", "B", "B", "B", "B", "B", "B", "N", "N", "N", "N", "N", "N", "N", "N", "B", "B", "B", "B", "B", "B", "B", "B", "N", "N", "N", "N", "N", "N", "N", "N", "B", "B", "B", "B", "B", "B", "B", "B", "N", "N", "N", "N", "B", "N", "Nb", "Sb", "Nb", "Nb", "Nb", "Sb", "Sb", "Nb", "Sb", "Sb", "Nb", "Nb", "Nb", "Nb", "Sb", "Sb", "Nb", "Sb", "Sb", "Nb", "Nb", "Nb", "Nb", "Sb", "Sb", "Nb", "Sb", "Sb", "Nb", "Nb"], "cartesian_positions_angstrom": [[3.212, 4.689, -11.937], [-4.268, 4.668, -11.759], [0.296, 4.289, -11.89], [2.25, 7.297, -11.001], [-2.628, 6.734, -10.685], [-0.167, 2.158, -9.918], [-0.049, 7.183, -9.465], [4.215, 4.684, -9.169], [1.392, 4.47, -9.312], [-1.968, 4.328, -9.24], [-0.369, 5.317, -8.539], [1.199, 2.667, -8.133], [-1.272, 2.648, -8.094], [1.318, 7.695, -8.093], [2.573, 7.639, -7.281], [-0.039, 2.608, -7.223], [0.263, 5.141, -7.185], [0.176, 7.683, -7.161], [2.26, 2.548, -7.153], [-2.963, 5.062, -7.139], [2.221, 5.075, -7.12], [-4.742, 5.104, -7.111], [-2.563, 6.392, -6.397], [2.552, 3.802, -6.346], [2.563, 6.35, -6.35], [-0.001, 1.288, -6.328], [0.003, 8.93, -6.31], [0.036, 6.413, -6.306], [-2.571, 3.813, -6.291], [-0.008, 3.863, -6.287], [-1.284, 6.381, -5.443], [3.834, 6.363, -5.425], [3.833, 3.832, -5.422], [-1.296, 3.848, -5.415], [1.249, 1.302, -5.385], [1.292, 8.928, -5.373], [1.24, 3.826, -5.357], [1.292, 6.4, -5.378], [-1.279, 7.657, -4.536], [3.83, 5.1, -4.524], [-1.278, 2.55, -4.522], [-3.838, 5.12, -4.521], [-1.285, 5.116, -4.523], [1.279, 5.118, -4.507], [1.271, 2.555, -4.491], [1.287, 7.661, -4.495], [5.101, 5.113, -3.608], [-0.012, 2.55, -3.595], [-2.547, 2.554, -3.599], [-2.559, 5.118, -3.609], [2.561, 2.551, -3.606], [2.559, 5.112, -3.608], [-0.004, 5.113, -3.603], [-0.003, 7.663, -3.605], [0.0, 1.278, -2.71], [0.0, 3.832, -2.71], [-2.555, 3.832, -2.71], [-2.555, 6.387, -2.71], [2.555, 3.832, -2.71], [2.555, 6.387, -2.71], [0.0, 6.387, -2.71], [0.0, 8.942, -2.71], [-3.832, 3.832, -1.807], [1.278, 1.278, -1.807], [3.832, 6.387, -1.807], [-1.278, 3.832, -1.807], [-1.278, 6.387, -1.807], [3.832, 3.832, -1.807], [1.278, 3.832, -1.807], [1.278, 6.387, -1.807], [-3.832, 5.11, -0.903], [1.278, 2.555, -0.903], [-1.278, 2.555, -0.903], [-1.278, 5.11, -0.903], [-1.278, 7.665, -0.903], [3.832, 5.11, -0.903], [1.278, 5.11, -0.903], [1.278, 7.665, -0.903], [-2.555, 2.555, 0.0], [-2.555, 5.11, 0.0], [5.11, 5.11, 0.0], [0.0, 2.555, 0.0], [0.0, 5.11, 0.0], [0.0, 7.665, 0.0], [2.555, 2.555, 0.0], [2.555, 5.11, 0.0], [-2.555, 3.832, 0.903], [-2.555, 6.387, 0.903], [0.0, 1.278, 0.903], [0.0, 3.832, 0.903], [0.0, 6.387, 0.903], [0.0, 8.942, 0.903], [2.555, 3.832, 0.903], [2.555, 6.387, 0.903], [3.832, 6.387, 1.807], [-1.278, 3.832, 1.807], [-3.832, 3.832, 1.807], [1.278, 1.278, 1.807], [1.278, 3.832, 1.807], [1.278, 6.387, 1.807], [-1.278, 6.387, 1.807], [3.832, 3.832, 1.807], [-1.278, 2.555, 2.71], [-1.278, 5.11, 2.71], [-3.832, 5.11, 2.71], [1.278, 2.555, 2.71], [1.278, 5.11, 2.71], [1.278, 7.665, 2.71], [-1.278, 7.665, 2.71], [3.832, 5.11, 2.71], [5.116, 5.114, 3.593], [0.002, 2.557, 3.604], [2.553, 7.665, 3.601], [-2.555, 5.108, 3.599], [2.553, 2.55, 3.598], [2.552, 5.114, 3.591], [-0.001, 5.109, 3.603], [0.006, 7.659, 3.6], [2.55, 3.838, 4.5], [0.013, 8.943, 4.504], [0.007, 1.285, 4.509], [-2.56, 6.376, 4.505], [2.549, 6.392, 4.506], [-2.557, 3.826, 4.511], [0.008, 6.376, 4.518], [-0.009, 3.836, 4.514], [-1.261, 8.946, 5.359], [-1.281, 6.365, 5.381], [-1.276, 1.278, 5.377], [1.26, 3.833, 5.39], [-3.823, 3.838, 5.394], [1.279, 1.288, 5.401], [1.282, 6.367, 5.407], [-1.287, 3.833, 5.411], [-1.282, 7.64, 6.25], [3.866, 5.151, 6.266], [1.269, 2.574, 6.302], [1.264, 7.666, 6.344], [-3.828, 5.096, 6.333], [-1.289, 5.092, 6.355], [-1.302, 2.544, 6.363], [1.313, 5.105, 6.356], [2.576, 2.748, 7.068], [2.636, 4.88, 7.072], [2.528, 7.588, 7.128], [-2.573, 5.171, 7.143], [-0.062, 7.616, 7.221], [-0.015, 0.039, 7.252], [0.077, 5.078, 7.346], [-0.029, 2.539, 7.358], [-0.065, 6.355, 8.13], [-0.31, 8.939, 8.066], [0.054, 1.249, 8.163], [0.076, 3.802, 8.211], [3.218, 3.847, 8.289], [-2.641, 5.36, 8.548], [1.718, 2.274, 9.216], [2.437, 7.464, 9.354], [-0.378, 7.526, 9.765], [-4.282, 4.935, 9.871], [-1.121, 4.715, 9.739], [3.09, 4.563, 10.678], [-0.042, 2.131, 11.495], [-2.316, 6.835, 11.865], [0.423, 6.095, 11.923], [-2.753, 4.055, 12.422], [1.608, 3.931, 13.003], [-0.396, 8.611, 12.904], [0.987, 0.953, 14.002], [-1.1, 5.635, 14.242], [3.362, 5.609, 14.261], [-0.143, 3.243, 15.119], [-2.299, 7.949, 15.295], [0.634, 7.556, 15.297], [-2.786, 5.094, 16.368], [1.514, 5.158, 16.34], [-0.399, 9.791, 16.628], [0.948, 2.171, 17.49], [-0.976, 6.823, 17.543], [3.236, 6.897, 17.637], [-0.043, 4.49, 18.689], [2.835, 4.02, 18.636], [0.53, 8.631, 19.106], [-2.698, 6.486, 19.867], [1.787, 6.232, 19.972], [4.669, 5.996, 19.861]]}, "structure_relaxed_in_r2scan": {"lattice_angstrom": [[5.11, 5.11, 0.0], [-5.11, 5.11, 0.0], [-2.143, -1.469, 33.116]], "species": ["Nb", "Nb", "Sb", "Sb", "Sb", "Nb", "Nb", "Sb", "Nb", "Nb", "N", "N", "N", "N", "B", "B", "B", "B", "B", "B", "B", "B", "N", "N", "N", "N", "N", "N", "N", "N", "B", "B", "B", "B", "B", "B", "B", "B", "N", "N", "N", "N", "N", "N", "N", "N", "B", "B", "B", "B", "B", "B", "B", "B", "N", "N", "N", "N", "N", "N", "N", "N", "B", "B", "B", "B", "B", "B", "B", "B", "N", "N", "N", "N", "N", "N", "N", "N", "B", "B", "B", "B", "B", "B", "B", "B", "N", "N", "N", "N", "N", "N", "N", "N", "B", "B", "B", "B", "B", "B", "B", "B", "N", "N", "N", "N", "N", "N", "N", "N", "B", "B", "B", "B", "B", "B", "B", "B", "N", "N", "N", "N", "N", "N", "N", "N", "B", "B", "B", "B", "B", "B", "B", "B", "N", "N", "N", "N", "N", "N", "N", "N", "B", "B", "B", "B", "B", "B", "B", "B", "N", "N", "N", "N", "B", "N", "Nb", "Sb", "Nb", "Nb", "Nb", "Sb", "Sb", "Nb", "Sb", "Sb", "Nb", "Nb", "Nb", "Nb", "Sb", "Sb", "Nb", "Sb", "Sb", "Nb", "Nb", "Nb", "Nb", "Sb", "Sb", "Nb", "Sb", "Sb", "Nb", "Nb"], "cartesian_positions_angstrom": [[3.097, 5.0, -12.062], [-4.241, 4.709, -11.827], [0.216, 4.572, -11.788], [2.253, 7.472, -11.026], [-2.671, 6.724, -10.665], [-0.163, 2.238, -9.873], [0.0, 7.16, -9.487], [4.227, 4.685, -9.295], [1.418, 4.474, -9.284], [-1.933, 4.419, -9.242], [-0.342, 5.358, -8.505], [1.228, 2.671, -8.126], [-1.269, 2.667, -8.106], [1.294, 7.657, -8.088], [2.57, 7.643, -7.282], [-0.037, 2.622, -7.232], [0.203, 5.152, -7.163], [0.112, 7.687, -7.199], [2.307, 2.544, -7.151], [-2.932, 5.049, -7.204], [2.303, 5.075, -7.151], [-4.705, 5.111, -7.102], [-2.56, 6.392, -6.377], [2.565, 3.815, -6.345], [2.57, 6.345, -6.345], [0.01, 1.286, -6.34], [-0.007, 8.948, -6.324], [0.035, 6.408, -6.301], [-2.581, 3.801, -6.288], [-0.006, 3.872, -6.294], [-1.279, 6.383, -5.448], [3.845, 6.366, -5.448], [3.838, 3.838, -5.433], [-1.3, 3.846, -5.43], [1.268, 1.296, -5.403], [1.293, 8.914, -5.392], [1.25, 3.837, -5.386], [1.287, 6.397, -5.397], [-1.276, 7.665, -4.53], [3.831, 5.109, -4.521], [-1.278, 2.546, -4.523], [-3.834, 5.112, -4.515], [-1.288, 5.114, -4.52], [1.282, 5.111, -4.504], [1.278, 2.566, -4.507], [1.283, 7.653, -4.494], [5.108, 5.11, -3.614], [-0.008, 2.552, -3.612], [-2.548, 2.554, -3.609], [-2.559, 5.115, -3.614], [2.561, 2.555, -3.612], [2.558, 5.109, -3.609], [-0.008, 5.114, -3.611], [0.0, 7.66, -3.611], [0.0, 1.278, -2.71], [0.0, 3.832, -2.71], [-2.555, 3.832, -2.71], [-2.555, 6.387, -2.71], [2.555, 3.832, -2.71], [2.555, 6.387, -2.71], [0.0, 6.387, -2.71], [0.0, 8.942, -2.71], [-3.832, 3.832, -1.807], [1.278, 1.278, -1.807], [3.832, 6.387, -1.807], [-1.278, 3.832, -1.807], [-1.278, 6.387, -1.807], [3.832, 3.832, -1.807], [1.278, 3.832, -1.807], [1.278, 6.387, -1.807], [-3.832, 5.11, -0.903], [1.278, 2.555, -0.903], [-1.278, 2.555, -0.903], [-1.278, 5.11, -0.903], [-1.278, 7.665, -0.903], [3.832, 5.11, -0.903], [1.278, 5.11, -0.903], [1.278, 7.665, -0.903], [-2.555, 2.555, 0.0], [-2.555, 5.11, 0.0], [5.11, 5.11, 0.0], [0.0, 2.555, 0.0], [0.0, 5.11, 0.0], [0.0, 7.665, 0.0], [2.555, 2.555, 0.0], [2.555, 5.11, 0.0], [-2.555, 3.832, 0.903], [-2.555, 6.387, 0.903], [0.0, 1.278, 0.903], [0.0, 3.832, 0.903], [0.0, 6.387, 0.903], [0.0, 8.942, 0.903], [2.555, 3.832, 0.903], [2.555, 6.387, 0.903], [3.832, 6.387, 1.807], [-1.278, 3.832, 1.807], [-3.832, 3.832, 1.807], [1.278, 1.278, 1.807], [1.278, 3.832, 1.807], [1.278, 6.387, 1.807], [-1.278, 6.387, 1.807], [3.832, 3.832, 1.807], [-1.278, 2.555, 2.71], [-1.278, 5.11, 2.71], [-3.832, 5.11, 2.71], [1.278, 2.555, 2.71], [1.278, 5.11, 2.71], [1.278, 7.665, 2.71], [-1.278, 7.665, 2.71], [3.832, 5.11, 2.71], [5.12, 5.114, 3.606], [0.002, 2.566, 3.61], [2.553, 7.662, 3.615], [-2.557, 5.106, 3.615], [2.554, 2.559, 3.607], [2.553, 5.116, 3.608], [-0.007, 5.104, 3.613], [0.003, 7.659, 3.609], [2.557, 3.841, 4.503], [0.016, 8.938, 4.506], [0.011, 1.294, 4.498], [-2.561, 6.382, 4.512], [2.55, 6.394, 4.509], [-2.56, 3.825, 4.531], [-0.01, 6.374, 4.513], [-0.013, 3.835, 4.531], [-1.258, 8.973, 5.377], [-1.289, 6.374, 5.4], [-1.255, 1.29, 5.393], [1.27, 3.855, 5.417], [-3.823, 3.813, 5.44], [1.274, 1.294, 5.41], [1.257, 6.37, 5.421], [-1.298, 3.813, 5.46], [-1.296, 7.659, 6.267], [3.87, 5.149, 6.241], [1.273, 2.58, 6.314], [1.256, 7.633, 6.355], [-3.826, 5.106, 6.343], [-1.297, 5.103, 6.367], [-1.292, 2.529, 6.367], [1.282, 5.108, 6.328], [2.564, 2.698, 7.081], [2.618, 5.27, 7.154], [2.542, 7.26, 7.179], [-2.577, 5.182, 7.173], [-0.05, 7.638, 7.22], [-0.017, 0.059, 7.242], [0.05, 5.094, 7.326], [-0.044, 2.546, 7.353], [-0.069, 6.379, 8.163], [-0.301, 8.957, 8.062], [0.059, 1.265, 8.181], [0.038, 3.837, 8.215], [3.226, 3.916, 8.283], [-2.642, 5.299, 8.585], [1.744, 2.36, 9.194], [2.458, 7.506, 9.408], [-0.335, 7.601, 9.733], [-4.315, 5.09, 9.861], [-1.05, 4.742, 9.762], [3.083, 4.637, 10.645], [-0.076, 2.247, 11.482], [-2.348, 6.929, 11.818], [0.417, 6.22, 11.947], [-2.87, 4.206, 12.386], [1.59, 4.036, 12.957], [-0.473, 8.734, 12.926], [0.896, 1.056, 14.04], [-1.214, 5.737, 14.198], [3.284, 5.719, 14.283], [-0.188, 3.379, 15.083], [-2.375, 8.037, 15.288], [0.548, 7.615, 15.315], [-2.849, 5.192, 16.347], [1.474, 5.251, 16.401], [-0.466, 9.892, 16.605], [0.873, 2.282, 17.464], [-1.083, 6.923, 17.58], [3.217, 6.983, 17.65], [-0.149, 4.578, 18.665], [2.754, 4.12, 18.686], [0.506, 8.756, 19.022], [-2.832, 6.496, 19.815], [1.652, 6.394, 19.842], [4.574, 6.044, 19.947]]}}], "notes_on_the_results": {"notes": ["the search could add or remove atoms at the chemical potentials given, as if from a reservoir, and the interface energy includes what that gained; had the two crystals been their only source, with pure elements left over, the same cells would give 4.54 J/m², or less if those elements reacted in turn"]}, "run_times": ["structure search with the learned potential PET-MAD (186 atoms): 962 s on 16 vCPUs (AMD EPYC).", "r²SCAN relaxation in our DFT code (186 atoms): 1,117 s on 16 vCPUs (Intel Xeon).", "r²SCAN single point in our DFT code (186 atoms): 862 s on 16 vCPUs (Intel Xeon)."]}